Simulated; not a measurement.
{"formula": "CaAlB14", "space_group": "Imma", "property": "plasma frequency and Fermi velocity", "method": {"name": "r²SCAN", "program": "The DFT code and BoltzTraP2 26.3.1", "known_error": "In our tests on 28 metals, its plasma frequencies missed the measured ones by 13% in the median and were mostly too high, most of all in the magnets Fe and FeSn, at 1.7 and 2.6 times the measured."}, "notes": ["BoltzTraP2 interpolated the bands from 998 irreducible k-points. The sums over the Fermi surface are at 300 K, without spin–orbit coupling. The plasma frequency is Drude's, unscreened. All electrons are taken to have one mean free path λ, which isn't calculated. Correlations that make electrons heavier are left out."], "values": {"plasma_frequency_eV": 2.58, "rms_fermi_velocity_1e5_m_per_s": 5.33, "resistivity_times_mean_free_path_1e-16_ohm_m2": 40.7, "lowest_plasma_frequency_eV": 2.12, "highest_plasma_frequency_eV": 2.97, "resistivity_times_mean_free_path_along_best_axis_1e-16_ohm_m2": 29.1, "resistivity_times_mean_free_path_along_worst_axis_1e-16_ohm_m2": 58.6}, "structure": {"cell": {"a": 5.892, "b": 10.457, "c": 8.256}, "sites": [["Ca", "4e", 0, 0.25, 0.6474], ["Al", "4c", 0.25, 0.25, 0.25], ["B", "8h", 0, 0.089, 0.1667], ["B", "8h", 0, 0.145, 0.3734], ["B", "8h", 0, 0.1664, 0.9643], ["B", "16j", 0.1626, 0.0597, 0.8383], ["B", "16j", 0.2479, 0.0796, 0.0475]], "relaxed_in": "r²SCAN", "starting_structure": "a calculated one from the Alexandria database"}, "ground_state": {"method": "r²SCAN", "program": "dft", "energy_above_hull_meV_per_atom": 48, "magnetic_order": "none"}, "notes_on_the_results": {"notes": ["The plasma frequency is 2.97 eV along b, 2.60 along c and 2.12 along a, with a root mean square of 2.58. On their own k-mesh, these sums have 0.071 states per eV and atom at the Fermi level.", "The resistivity times λ is 29.1 × 10⁻¹⁶ Ω m² along b, 44.8 along c and 58.6 along a, with a harmonic mean of 40.7.", "The remaining notes are on the crystal's structure and ground state.", "The ground state's Fermi level lies about 1.2 eV above a gap of about 1.3 eV, with 2 electrons between them for every 32 atoms."]}, "run_times": {"this_property": ["r²SCAN single point with band energies, 7 runs (32 atoms, 192 k-points): from 9 s (bands at 54 k-points) to 42 s (bands at 998 k-points) on 16 vCPUs (AMD EPYC), summing to 2.8 min.", "BoltzTraP2, band interpolation and Boltzmann transport, 4 runs (32 atoms, 3 bands): from 3 s (54 irreducible k-points) to 8 s (998 irreducible k-points) on 4 vCPUs (AMD EPYC), summing to 18 s.", "Together these used 47 vCPU-minutes."]}}